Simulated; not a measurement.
{"formula": "C8H5F3N2O", "space_group": "P-1", "property": "band gap", "method": {"name": "HSE06, without phonons or spin–orbit coupling, but for the values that name the coupling", "program": "dft", "known_error": ""}, "notes": ["HSE06's band edges were sought on its k-mesh, at points where the ground state's bands lie at or near their edges, and where its own levels pointed to a narrower gap. So a place that symmetry doesn't fix is usually taken from those bands, and is only rough.", "Coordinates of k are in the reciprocal axes of the conventional cell."], "structure": {"cell": {"a": 7, "b": 7.109, "c": 8.31, "alpha": 106.2, "beta": 93.53, "gamma": 107.46}, "sites": [["C", "2i", 0.0173, 0.251, 0.0324], ["C", "2i", 0.0531, 0.2595, 0.3267], ["C", "2i", 0.0906, 0.2991, 0.8891], ["C", "2i", 0.1377, 0.3002, 0.1877], ["C", "2i", 0.1542, 0.8365, 0.6924], ["C", "2i", 0.1985, 0.8545, 0.9888], ["C", "2i", 0.2603, 0.897, 0.5565], ["C", "2i", 0.3645, 0.4043, 0.2096], ["H", "2i", 0.1453, 0.2991, 0.4483], ["H", "2i", 0.1702, 0.8108, 0.4318], ["H", "2i", 0.2867, 0.0626, 0.5779], ["H", "2i", 0.4077, 0.8751, 0.5619], ["H", "2i", 0.4243, 0.9639, 0.8578], ["O", "2i", 0.316, 0.9163, 0.1246], ["N", "2i", 0.1423, 0.3399, 0.7696], ["N", "2i", 0.2688, 0.8888, 0.8445], ["F", "2i", 0.4096, 0.6099, 0.2418], ["F", "2i", 0.4412, 0.3327, 0.0702], ["F", "2i", 0.4621, 0.3741, 0.3391]], "relaxed_in": "r²SCAN+rVV10", "starting_structure": "a measured one from the Crystallography Open Database"}, "values": {"band_gap_eV": 3.36, "gap_type": "indirect", "valence_top_at": "zone-boundary point k = (0, 0.5, −0.5)", "conduction_bottom_at": "near k = (0.23, 0.32, −0.03)", "least_direct_gap_eV": 3.43, "least_direct_gap_at": "near k = (0.06, 0.45, −0.42)", "band_gap_with_spin_orbit_eV": 3.37}, "ground_state": {"method": "r²SCAN+rVV10", "program": "dft", "energy_above_hull_meV_per_atom": 266, "band_gap_eV": 2.65, "magnetic_order": "none"}, "notes_on_the_results": {"notes": ["The gap with spin–orbit coupling is HSE06's, plus the 0.01 eV that the coupling adds to the gap in r²SCAN on this structure.", "The remaining notes are on the crystal's structure and ground state.", "Its volume ends 10% smaller and its cell's b ends 6% shorter than in the measured structure from which it began. The calculation leaves out thermal and zero-point expansion."]}, "run_times": {"this_property": ["HSE06 single point with band energies (38 atoms, 36 k-points, bands at 8 k-points): 31 s on 32 vCPUs (AMD EPYC).", "r²SCAN single point, 2 runs (38 atoms): 6 s (36 k-points) and 13 s (120 k-points) on 16 vCPUs (AMD EPYC).", "r²SCAN single point with band energies, 3 runs (38 atoms, 36 k-points): from 10 s (bands at 53 k-points) to 21 s (bands at 115 k-points) on 16 vCPUs (AMD EPYC), summing to 42 s.", "r²SCAN+SOC single point with band energies (38 atoms, 36 k-points, with a search for the band edges over many further k-points): 24 s on 16 vCPUs (AMD EPYC).", "Together these used 39 vCPU-minutes.", "Of these, the runs added for a study of the band edges with spin–orbit coupling (methods run: r²SCAN, r²SCAN+SOC) used 23 vCPU-minutes.", "A calculation may also rest on runs that weren't added for it."]}}